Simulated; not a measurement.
{"formula": "K5IBr4", "space_group": "I4/mmm", "property": "relaxed structure and formation energy", "method": {"name": "r²SCAN+rVV10", "program": "dft"}, "notes": ["A learned potential took the relaxation's first steps, and DFT finished it. No distortion of lower symmetry was looked for, except any that an order of spins or orbitals brings, so the crystal may be unstable against one.", "The values with spin–orbit coupling rest on a further run, with no atom moved. All the others leave it out.", "The hull is built from a list of measured and predicted phases of these elements, in the same method. Most of those were relaxed by a learned potential and then loosely by DFT, which in a few left the potential's cell as it was.", "A label such as K1 counts that element's sites, in the structure's order.", "The formation energy is relative to bcc K, solid I₂ and solid Br₂.", "Our list of phases has no other structure of this formula, so none was compared.", "The gap of a halide in r²SCAN+rVV10 is typically 25 to 35% too narrow, by our tests.", "With spin–orbit coupling a gap in r²SCAN+rVV10 is usually too narrow, so it needn't be nearer the real one than the gap without."], "structure": {"cell": {"a": 4.706, "c": 33.161}, "sites": [["K", "2a", 0, 0, 0], ["K", "4e", 0, 0, 0.2003], ["K", "4e", 0, 0, 0.3961], ["I", "2b", 0, 0, 0.5], ["Br", "4e", 0, 0, 0.1014], ["Br", "4e", 0, 0, 0.2986]], "relaxed_in": "r²SCAN+rVV10", "before_relaxation": {"source": "a calculated one from the Alexandria database", "space_group": "I4/mmm", "cell": {"a": 4.807, "c": 33.872}, "sites": [["K", "2a", 0, 0, 0], ["K", "4e", 0, 0, 0.2008], ["K", "4e", 0, 0, 0.395], ["I", "2b", 0, 0, 0.5], ["Br", "4e", 0, 0, 0.1006], ["Br", "4e", 0, 0, 0.2988]]}}, "values": {"formation_energy_eV_per_atom": -1.912, "energy_above_hull_meV_per_atom": 11, "cohesive_energy_eV_per_atom": 3.11, "band_gap_eV": 4.58, "gap_is_direct": true, "least_direct_gap_eV": 4.58, "density_g_per_cm3": 2.9, "volume_Å3_per_atom": 36.72, "magnetic_order": "none", "formation_energy_with_spin_orbit_eV_per_atom": -1.906, "band_gap_with_spin_orbit_eV": 4.28, "least_direct_gap_with_spin_orbit_eV": 4.28, "dimensions_of_bonding": 3, "is_polar": false, "nearest_neighbours_Å": {"K–Br": 3.24, "K–I": 3.33}, "neighbours": {"K1": "4 I at 3.33 Å and 2 Br at 3.36 Å [KI₄Br₂ octahedron]", "K2": "6 Br (1 at 3.26, 1 at 3.28 and 4 at 3.33 Å) [KBr₆ octahedron]", "K3": "5 Br (1 at 3.24 and 4 at 3.33 Å) and 1 I at 3.44 Å [KBr₅I octahedron]", "I": "6 K (4 at 3.33 and 2 at 3.44 Å)", "Br1": "6 K (1 at 3.28, 4 at 3.33 and 1 at 3.36 Å)", "Br2": "6 K (1 at 3.24, 1 at 3.26 and 4 at 3.33 Å)"}, "lowest_mixture_of_other_formulas": [{"formula": "KBr", "space_group": "Fm-3m", "share_of_atoms": 0.8, "formation_energy_eV_per_atom": -1.979, "structure_is_from": "the Materials Project"}, {"formula": "KI", "space_group": "Fm-3m", "share_of_atoms": 0.2, "formation_energy_eV_per_atom": -1.693, "structure_is_from": "the Materials Project"}], "energy_above_that_mixture_meV_per_atom": 11}, "notes_on_the_results": {"notes": ["The relaxed crystal is itself among the listed phases, one from Alexandria.", "No moments survive from a start with parallel spins.", "The band gap is direct, at Γ."], "on_the_method": {"known_error": "On compounds with a large volume per atom in our tests, it missed measured formation enthalpies by 0.06 eV per atom and volumes by 1.7% on average. Its competing phases and elements may have used any of our builds. Put on one zero, their energies agreed within 0.13 meV per atom in nine of ten, but about one magnetic run in fifty ended in another state."}}, "run_times": {"relaxation_and_ground_state": ["The learned potential PET-MAD, first guess at the structure, which DFT may not use (10 atoms): 14 s on 4 vCPUs (AMD EPYC).", "r²SCAN+rVV10 single point, 2 runs (10 atoms, 25 k-points): 5 s and 6 s (spin-polarised) on 4 vCPUs (AMD EPYC).", "r²SCAN+rVV10 relaxation (10 atoms, 25 k-points, 5 steps): 9 s on 4 vCPUs (AMD EPYC).", "r²SCAN+rVV10 relaxation (10 atoms, 128 k-points, 2 steps): 7 s on 16 vCPUs (AMD EPYC).", "r²SCAN+rVV10 single point with band energies (10 atoms, 25 k-points, bands at 49 k-points): 6 s on 16 vCPUs (AMD EPYC).", "r²SCAN+rVV10 single point with band energies, 3 runs (10 atoms, 25 k-points): from 5 s (bands at 4 k-points) to 7 s (bands at 6 k-points) on 4 vCPUs (AMD EPYC), summing to 17 s.", "r²SCAN+rVV10+SOC single point with band energies, 2 runs (10 atoms, 25 k-points): 7 s (bands at 7 k-points) and 13 s (with a search for the band edges over many further k-points) on 16 vCPUs (AMD EPYC).", "Together these used 12 vCPU-minutes."]}}